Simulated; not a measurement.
{"formula": "ZnN4H8Cl2", "space_group": "C2/m", "property": "effective masses", "method": {"name": "r²SCAN+rVV10 without spin–orbit coupling or phonons, as the bare bands' conductivity masses, averaged over each edge's carriers at 300 K", "program": "The DFT code and BoltzTraP2 26.3.1", "known_error": "In our tests against HSE06 with spin–orbit coupling, r²SCAN's mean masses were 8% off for the electrons of 12 semiconductors and 13% off for the holes of nine, which were mostly too light."}, "notes": ["A carrier's mass is the harmonic mean over directions.", "The distance to the next band is the least at one k-point, among the states within 0.1 eV of the edge.", "Coordinates of k are in the reciprocal axes of the conventional cell.", "The remaining notes are on the crystal's structure and ground state.", "The gap in r²SCAN+rVV10 is typically 20 to 30% too narrow, by our tests."], "values": {"electron_mass_mₑ": 0.67, "electron_masses_by_direction_mₑ": {"at 19° from [101]": 0.52, "along b": 0.55, "at 23° from [10−1]": 1.4}, "electron_density_of_states_mass_mₑ": 1.1, "effective_density_of_conduction_states_at_300_K_per_cm3": 3e+19, "conduction_bottom_at": "near k = (0.29, 0, −0.13)", "distance_to_the_next_conduction_band_eV": 1.64, "hole_mass_mₑ": 2.3, "hole_masses_by_direction_mₑ": {"at 5° from the normal to the ab plane": 1.2, "at 5° from a": 3.8, "along b": 5.2}, "hole_density_of_states_mass_mₑ": 2.7, "effective_density_of_valence_states_at_300_K_per_cm3": 1.1e+20, "valence_top_at": "zone-boundary point k = (0, 0, 0.5)", "distance_to_the_next_valence_band_eV": 0.3}, "structure": {"cell": {"a": 8.854, "b": 7.881, "c": 4.111, "beta": 106.53}, "sites": [["Zn", "2a", 0, 0, 0], ["N", "8j", 0.0509, 0.1901, 0.3911], ["H", "8j", 0.0525, 0.3086, 0.2909], ["H", "8j", 0.161, 0.1644, 0.5457], ["Cl", "4i", 0.2913, 0, 0.0316]], "relaxed_in": "r²SCAN+rVV10", "starting_structure": "a measured one from the Crystallography Open Database"}, "ground_state": {"method": "r²SCAN+rVV10", "program": "dft", "energy_above_hull_meV_per_atom": 150, "magnetic_order": "none"}, "run_times": {"this_property": ["r²SCAN+rVV10 single point with band energies, 5 runs (15 atoms, 75 k-points): from 7 s (bands at 114 k-points) to 11 s (bands at 320 k-points) on 16 vCPUs (AMD EPYC), summing to 47 s.", "r²SCAN+rVV10 single point with band energies (15 atoms, 75 k-points, bands at 1 k-point): 7 s on 4 vCPUs (AMD EPYC).", "BoltzTraP2, band interpolation and Boltzmann transport (15 atoms, 3 bands, 618 irreducible k-points): 10 s on 4 vCPUs (AMD EPYC).", "Together these used 14 vCPU-minutes."]}}